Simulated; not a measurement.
{"formula": "C6H8BKN4", "space_group": "Cmc2_1", "property": "dielectric response", "method": {"name": "r²SCAN perturbation theory for the field, and r²SCAN+rVV10 finite displacements for the vibrations, at 0 K", "program": "dft"}, "notes": ["Harmonic stretches of bonds to H lie several per cent above the real ones.", "Any group that turns in the real crystal, and would add to the static permittivity, is held here in one orientation.", "The indices and the reflectance, at normal incidence, hold well below the gap and above the vibrations, and the polarisability is by Clausius and Mossotti's relation. A single permittivity is a mean over directions, and the single index and the reflectance follow from the mean electronic permittivity. The principal indices are listed lowest first, and the birefringence is their spread.", "Tensors have x along a and y in the plane of a and b, and a Born tensor is that of the atom at its site's listed position, with a row for each direction of the field. An element's sites are numbered in the structure's order.", "The listed frequencies are harmonic, at Γ and transverse, with each degenerate set given once. Stability away from Γ wasn't calculated.", "The static permittivity is for a cell that keeps its shape, so it leaves out any part from a piezoelectric strain.", "The remaining notes are on the crystal's structure and ground state.", "The gap in r²SCAN+rVV10 is typically 20 to 30% too narrow, by our tests."], "values": {"static_permittivity": 3.34, "electronic_permittivity": 2.57, "ionic_permittivity": 0.77, "refractive_index": 1.6, "principal_refractive_indices": [1.575, 1.602, 1.634], "birefringence": 0.059, "reflectance_below_the_gap": 0.054, "electronic_polarisability_Å3_per_formula_unit": 17.1, "static_permittivity_tensor": [[3.38, 0, 0], [0, 3.41, 0], [0, 0, 3.25]], "electronic_permittivity_tensor": [[2.67, 0, 0], [0, 2.57, 0], [0, 0, 2.48]], "born_charges_e": [{"site": "K", "mean": 1.16, "tensor": [[1.06, 0, 0], [0, 1.2, -0.18], [0, -0.17, 1.22]]}, {"site": "B", "mean": 1.26, "tensor": [[1.75, 0, 0], [0, 1.08, 0.24], [0, 0.16, 0.94]]}, {"site": "C1", "mean": 0.12, "tensor": [[0.34, -0.2, 0.36], [-0.3, 0.04, -0.11], [0.17, -0.01, -0.03]]}, {"site": "C2", "mean": 0.05, "tensor": [[-0.11, 0.02, 0.12], [0.04, 0.08, 0.32], [0.22, 0.26, 0.16]]}, {"site": "C3", "mean": -0.3, "tensor": [[-0.3, 0.08, 0.13], [0, -0.35, 0.04], [0.09, 0.01, -0.26]]}, {"site": "N1", "mean": -0.6, "tensor": [[-1.03, 0.5, -0.25], [0.29, -0.49, 0.28], [-0.06, 0.28, -0.28]]}, {"site": "N2", "mean": -0.53, "tensor": [[-0.44, -0.36, -0.3], [-0.24, -0.35, -0.11], [-0.19, -0.2, -0.78]]}, {"site": "H1", "mean": -0.36, "tensor": [[-0.27, 0, 0], [0, -0.53, 0.18], [0, 0.09, -0.27]]}, {"site": "H2", "mean": -0.36, "tensor": [[-0.3, 0, 0], [0, -0.23, -0.21], [0, 0.02, -0.56]]}, {"site": "H3", "mean": 0.17, "tensor": [[0.16, -0.04, -0.05], [-0.06, 0.09, 0.04], [-0.07, 0.01, 0.26]]}, {"site": "H4", "mean": 0.12, "tensor": [[0.19, -0.07, 0.04], [-0.06, 0.04, 0.1], [0, 0.07, 0.14]]}, {"site": "H5", "mean": 0.13, "tensor": [[0.08, 0.04, -0.15], [0.04, 0.18, -0.04], [-0.13, -0.03, 0.13]]}], "infrared_active_frequencies_cm-1": [70, 77, 93, 98, 99, 105, 106, 127, 130, 134, 140, 152, 152, 161, 172, 177, 211, 262, 332, 334, 375, 390, 638, 645, 648, 661, 662, 663, 690, 740, 743, 786, 793, 804, 874, 880, 883, 889, 893, 897, 908, 909, 931, 936, 937, 970, 975, 977, 1008, 1064, 1066, 1073, 1098, 1104, 1106, 1158, 1202, 1202, 1206, 1209, 1210, 1210, 1221, 1221, 1304, 1304, 1307, 1406, 1414, 1415, 1440, 1441, 1442, 1520, 1524, 1524, 2476, 2478, 2515, 2527, 3215, 3216, 3216, 3222, 3222, 3222, 3242, 3243, 3243], "permittivity_that_each_adds": [0.03, 0.02, 0.0, 0.0, 0.0, 0.03, 0.1, 0.0, 0.0, 0.0, 0.04, 0.07, 0.12, 0.0, 0.16, 0.03, 0.0, 0.0, 0.0, 0.01, 0.0, 0.0, 0.0, 0.0, 0.0, 0.01, 0.0, 0.01, 0.0, 0.0, 0.0, 0.02, 0.01, 0.01, 0.01, 0.0, 0.0, 0.0, 0.0, 0.0, 0.0, 0.0, 0.0, 0.0, 0.0, 0.01, 0.0, 0.0, 0.0, 0.0, 0.0, 0.01, 0.0, 0.0, 0.0, 0.02, 0.0, 0.0, 0.0, 0.0, 0.0, 0.0, 0.0, 0.0, 0.0, 0.0, 0.0, 0.0, 0.0, 0.0, 0.0, 0.0, 0.0, 0.0, 0.0, 0.0, 0.01, 0.0, 0.0, 0.0, 0.0, 0.0, 0.0, 0.0, 0.0, 0.0, 0.0, 0.0, 0.0], "other_optical_frequencies_cm-1": [71, 79, 92, 128, 137, 206, 264, 643, 660, 692, 795, 884, 897, 939, 970, 1011, 1068, 1101, 1154, 1202, 1212, 1306, 1407, 1440, 1520, 3217, 3222, 3241], "highest_polar_longitudinal_frequency_cm-1": 3243}, "structure": {"cell": {"a": 16.844, "b": 5.745, "c": 8.62}, "sites": [["K", "4a", 0, 0.0418, -0.0046], ["B", "4a", 0, 0.4872, 0.2285], ["C", "8b", 0.1271, 0.434, 0.8969], ["C", "8b", 0.161, 0.1023, 0.7881], ["C", "8b", 0.1828, 0.2571, 0.9065], ["N", "8b", 0.0759, 0.3821, 0.7812], ["N", "8b", 0.0966, 0.1778, 0.7126], ["H", "4a", 0, 0.2953, 0.2868], ["H", "4a", 0, 0.4811, 0.0885], ["H", "8b", 0.12, 0.4101, 0.4655], ["H", "8b", 0.189, 0.059, 0.2539], ["H", "8b", 0.2322, 0.2453, 0.9856]], "relaxed_in": "r²SCAN+rVV10", "starting_structure": "a measured one from the Crystallography Open Database"}, "ground_state": {"method": "r²SCAN+rVV10", "program": "dft", "energy_above_hull_meV_per_atom": 253, "magnetic_order": "none"}, "notes_on_the_results": {"notes": ["Light that passes straight through the layers has indices of 1.575 and 1.602, which differ by 0.027.", "For a field straight across the layers the static permittivity is 3.38. Of the 0.77 that the ions add to the mean permittivity, 0.16 comes from the vibration at 172 cm⁻¹ (kinetic energy 46% K, 26% N and 19% C), 0.12 from that at 152 cm⁻¹ (52% K, 23% N and 20% C) and 0.10 from that at 106 cm⁻¹ (41% C, 40% K and 12% N). The polar vibrations' mean frequency, weighted by what each adds and taken over inverse squares, is 152 cm⁻¹. That leaves out those under 77 cm⁻¹, which together add only 0.03.", "The lowest optical vibration's kinetic energy is 62% C, 15% N and 11% K, and the highest one's 90% H.", "The remaining notes are on the crystal's structure and ground state.", "Its volume ends 5% smaller than in the measured structure from which it began. The calculation leaves out thermal and zero-point expansion."], "on_the_method": {"known_error": "In our tests against measurements, in r²SCAN, electronic permittivities of main-group and closed-shell compounds were typically 4% too high (65 crystals), and static ones under 20 were 4% off (85, mostly measured at room temperature), but no tested crystal was molecular or hydrogen-bonded."}}, "run_times": {"this_property": ["r²SCAN+rVV10 finite-difference Γ-point phonons with their ground state (40 atoms, 24 k-points): 3.4 min on 16 vCPUs (AMD EPYC).", "r²SCAN DFPT permittivity and Born charges with their ground state (40 atoms, 24 k-points, further k-points of its own for the field's response): 15 s on 16 vCPUs (AMD EPYC).", "Together these used 58 vCPU-minutes."]}}